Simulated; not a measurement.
{"formula": "NdAuSn", "space_group": "P6_3mc", "property": "orbital make-up of the electronic states", "method": {"name": "r²SCAN, with Löwdin's projections of the states", "program": "our DFT code", "known_error": "In our tests on 61 crystals, our DFT code and VASP agreed within 0.05 eV on a centre and 1 point on a share nine times in ten, but another choice of orbitals often changes a share by 10 to 60% of itself, and typically moves a centre by 0.1 eV, or by 0.3 for an early metal's d and 0.7 for a metal's p."}, "notes": ["Our DFT code projects the states on free atoms' orbitals, made orthogonal by Löwdin's method, and our own script averages over energy, so counts and shares are approximate.", "A shell's centre is the mean energy of the middle 80% of its filled states, over all its element's atoms, and its marks are the means around their 10% and 90% points. Its count includes its share of the bonds, so a formally empty shell has one too.", "Energies are from the Fermi level, and states are counted down to −12 eV, or −17 for Nd 5d, Sn 5s and Sn 5p. A shell may have gaps between its marks, so its centre is a mean and needn't be a level. Weight in a distant band can pull a mark far out, and the centre too.", "Densities of states are of both spins, and are converged to about 5%, except beside narrow peaks and in dips. Those at the Fermi level are averaged over about 0.1 eV, so beside a steep edge they take in its tail.", "The rest of the states lies in shells that aren't named, such as most elements' outer s, or in no orbital, as between the atoms. Most metals' empty p shells aren't projected on, so their neighbours' counts and shares take in part of that weight.", "The d shell of Nd is wide enough to take in part of the neighbours' states, so its weight in the filled states and at the Fermi level can be too high.", "These states are calculated without spin–orbit coupling, which would split Au 5d and Sn 5p.", "The remaining notes are on the crystal's structure and ground state.", "Nd is calculated as trivalent, with its 4f electrons held in the core, so their moment and levels are left out. Its PAW file is pslibrary's, regenerated with an added f projector that was set by agreement with VASP.", "The ground state's values with spin–orbit coupling are our DFT code's without it, plus the changes that VASP finds in r²SCAN, since our DFT code can't add it with our PAW files that hold 4f electrons in the core."], "values": {"filled_shells": {"Nd 5d": {"electrons_per_atom": 2.2, "centre_eV": -2.94, "lower_mark_eV": -7.1, "upper_mark_eV": -1.0}, "Au 5d": {"electrons_per_atom": 9.6, "centre_eV": -5.37, "lower_mark_eV": -6.0, "upper_mark_eV": -4.3}, "Sn 5s": {"electrons_per_atom": 1.4, "centre_eV": -8.06, "lower_mark_eV": -9.2, "upper_mark_eV": -3.7}, "Sn 5p": {"electrons_per_atom": 3.1, "centre_eV": -2.91, "lower_mark_eV": -5.9, "upper_mark_eV": -1.2}}, "states_at_the_fermi_level_per_eV_per_atom": null, "mean_states_per_eV_per_atom_in_ranges_from_the_fermi_level": {"−1.5 to 0 eV": 0.35, "−0.3 to 0 eV": 0.038, "0 to 0.3 eV": 0.41, "0 to 1.5 eV": 0.56}, "shares_at_the_fermi_level_percent": {"Nd 5d": 67, "Sn 5p": 18, "Au 5d": 7, "Sn 5s": 1, "the rest": 7}, "states_at_the_fermi_level_per_eV_per_atom_of_its_element": null}, "structure": {"cell": {"a": 4.741, "c": 7.71}, "sites": [["Nd", "2a", 0, 0, 0], ["Au", "2b", "1/3", "2/3", 0.1832], ["Sn", "2b", "1/3", "2/3", 0.7753]], "relaxed_in": "r²SCAN", "starting_structure": "a calculated one from the Materials Project"}, "ground_state": {"method": "r²SCAN", "program": "our DFT code", "energy_above_hull_meV_per_atom": 22, "magnetic_order_without_4f_moments": "none"}, "notes_on_the_results": {"notes": ["No value is given for the states at the Fermi level, since the states vary too steeply with energy there for an average to describe them.", "Within 1.5 eV of the Fermi level the density of states, per eV and atom and averaged over about 0.1 eV, is highest (1.26) at the lower end of that range. Within 1.5 eV of the Fermi level it is lowest (0.032) at −0.20 eV.", "The remaining notes are on the crystal's structure and ground state.", "The crystal lies 22 meV per atom above another structure of this formula, one built by analogy with a form of SmAuSn, in space group F-43m."]}, "run_times": {"this_property": ["Our DFT code, r²SCAN single point with density of states (6 atoms, 405 k-points, 2,304-point k-mesh for the density of states): 47 s on 4 vCPUs (AMD EPYC)."]}}